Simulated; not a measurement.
{"formula": "Cs4Y2O4(O2)", "space_group": "C2/m", "property": "refractive index and optical absorption", "method": {"name": "r²SCAN by independent particles, moved to HSE06's gap, without excitons, local fields, phonons or spin–orbit coupling", "program": "dft", "known_error": "In our tests on 54 crystals with direct gaps over 1.2 eV, it missed the refractive index measured below the gap by 3% on average, while Abbe numbers were about a quarter too high, and absorption near the edge was often only half the measured."}, "notes": ["Coordinates of k are in the reciprocal axes of the conventional cell.", "The remaining notes are on the crystal's structure and ground state.", "The gap in r²SCAN is typically 20 to 30% too narrow, by our tests."], "values": {"refractive_index_at_long_wavelengths": 1.84, "electronic_permittivity": 3.37, "refractive_index_at_589_nm": 1.87, "refractive_index_at_589_nm_by_polarisation": {"at 27° from a": 1.84, "along b": 1.85, "at 42° from c": 1.92}, "birefringence_at_long_wavelengths": 0.07, "birefringence_at_589_nm": 0.077, "abbe_number": 33, "onset_of_direct_absorption_at_1_per_μm_eV": 4.14, "onset_above_band_gap_eV": 0.1, "onset_of_direct_absorption_at_10_per_μm_eV": 5.08, "direct_absorption_at_589_nm_per_μm": 0, "efficiency_of_an_ideal_solar_cell_0.5_μm_thick_by_direct_absorption_percent": 0.0}, "structure": {"cell": {"a": 6.345, "b": 12.085, "c": 6.978, "beta": 105.41}, "sites": [["Cs", "2a", 0, 0, 0], ["Cs", "2d", 0, 0.5, 0.5], ["Cs", "4g", 0, 0.3387, 0], ["Y", "4h", 0, 0.1923, 0.5], ["O", "4i", 0.0619, 0, 0.6079], ["O", "8j", 0.2429, 0.2061, 0.3072]], "relaxed_in": "r²SCAN", "starting_structure": "a calculated one from the Alexandria database"}, "ground_state": {"method": "r²SCAN", "program": "dft", "energy_above_hull_meV_per_atom": 72, "magnetic_order": "none"}, "notes_on_the_results": {"notes": ["Every transition is moved up by 0.89 eV, which makes the least direct gap 4.09 eV, as in HSE06. The band gap in HSE06 is 4.04 eV, and without phonons nothing is absorbed between the two.", "The transition across r²SCAN's least direct gap, at the zone-boundary point k = (0, 1, 0), is forbidden or nearly so: its Kane energy 2|p|²/m is under 0.01 eV. The first transition at that point whose mean Kane energy is 1 eV or more lies 2.06 eV higher.", "Some polarisation reaches 1 per μm at 4.11 eV, and at 4.43 eV all of them do, a spread of 0.31 eV. The first polarisation lies at 18° from a and the last along b, 90° apart.", "Up to 11 eV, the mean ε₂, smoothed by 0.1 eV, has peaks of 3.7 at 7.8 eV and 3.6 at 9.2 eV.", "The onsets share the error of HSE06's gap. In our tests on crystals other than halides to which it gave 4 to 6 eV, HSE06 missed 14 measured band gaps by 0.4 eV on average, nearly always too narrow, and 28 edges of absorption by as much, either way."]}, "run_times": {"this_property": ["HSE06 single point with band energies (12 atoms, 3×3×3 k-mesh, bands at 9 k-points): 21 s on 16 vCPUs (Intel Xeon).", "r²SCAN single point with independent-particle optics (12 atoms, 80 k-points, 107 bands, k·p interpolation between the k-points): 64 s on 4 vCPUs (Intel Xeon).", "r²SCAN single point with independent-particle optics (12 atoms, 80 k-points, 1 k-point for the optics, 33 empty bands): 34 s on 4 vCPUs (Intel Xeon).", "Together these used 12 vCPU-minutes."]}}